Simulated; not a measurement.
{"formula": "Sm3IrO7", "space_group": "Pm", "property": "electric field gradients and quadrupole couplings", "method": {"name": "r²SCAN", "program": "our DFT code", "known_error": "These runs use our DFT code's usual PAW data, as the ground state did."}, "notes": ["The gradients are for atoms at rest. Vzz is the tensor's principal value of largest size. A coupling is the size of eQVzz/h, for the isotope's tabulated quadrupole moment Q (Stone, IAEA, INDC(NDS)-0833, 2021). A site's number counts its element's sites in the structure's order.", "Spin–orbit coupling is left out, which can move the gradients at and beside Ir. In our tests it moved some heavy elements' by next to nothing, and Bi's in Bi₂Se₃ by over half.", "The gradients are those of the magnetic state, whose order, uneven filling of the orbitals or slight distortion can give a site a gradient or an asymmetry that the structure's symmetry forbids. Where it makes a site's atoms differ, the largest is given. An NQR line leaves out the hyperfine field of that order, which would split it.", "The gradient at Ir depends on how its open d shell is filled, which spin–orbit coupling, left out here, can change. In our tests on four salts of Fe with nearly degenerate d orbitals, the splittings were mostly 1.6 to 3 times too large.", "Any hyperfine field from the 4f moments of Sm is left out.", "The remaining notes are on the crystal's structure and ground state.", "The crystal's structure is within 0.1 Å of space group Amm2.", "Sm is calculated as trivalent, with its 4f electrons held in the core, so their moment and levels are left out. Its PAW file is pslibrary's, regenerated with an added f projector that was set by agreement with VASP.", "Sm's empty 4f level may really lie below the conduction band, and narrow the gap.", "The ground state's values with spin–orbit coupling are our DFT code's without it, plus the changes that VASP finds in r²SCAN, since our DFT code can't add it with our PAW files that hold 4f electrons in the core.", "The magnetic orders were compared without spin–orbit coupling, which is strong on Ir, and can change which is lowest.", "r²SCAN can choose the wrong magnetic order, or give one to a crystal that really has none."], "caution": "Some of these results are doubtful; see the notes after them.", "structure": {"cell": {"a": 6.514, "b": 7.409, "c": 6.598, "beta": 110.17}, "sites": [["Sm", "1a", 0, 0, 0], ["Sm", "1a", 0.4374, 0, 0.5607], ["Sm", "1b", 0.0452, 0.5, 0.1458], ["Sm", "1b", 0.5935, 0.5, 0.6074], ["Sm", "2c", 0.5547, 0.2471, 0.1165], ["Ir", "2c", 0.0136, 0.2517, 0.5728], ["O", "1a", 0.1055, 0, 0.6699], ["O", "1a", 0.3648, 0, 0.1954], ["O", "1a", 0.6261, 0, 0.9198], ["O", "1b", 0.4145, 0.5, 0.239], ["O", "1b", 0.6681, 0.5, 0.9675], ["O", "1b", 0.9176, 0.5, 0.4743], ["O", "2c", 0.0591, 0.291, 0.8787], ["O", "2c", 0.3123, 0.2933, 0.6073], ["O", "2c", 0.7005, 0.2108, 0.5148], ["O", "2c", 0.9462, 0.2124, 0.2545]], "relaxed_in": "r²SCAN", "starting_structure": "a calculated one from the Materials Project"}, "values": {"sites": {"Sm1": {"Vzz_1e21_V_per_m2": null}, "Sm2": {"Vzz_1e21_V_per_m2": null}, "Sm3": {"Vzz_1e21_V_per_m2": null}, "Sm4": {"Vzz_1e21_V_per_m2": null}, "Sm5": {"Vzz_1e21_V_per_m2": null}, "Ir": {"Vzz_1e21_V_per_m2": 27.7, "asymmetry": 0.82, "Vzz_axis": "at 31° to its shortest bond (to O)", "isotope": "191Ir", "quadrupole_coupling_size_MHz": 546, "highest_NQR_line_MHz": 302}, "O1": {"Vzz_1e21_V_per_m2": 9.76, "asymmetry": 0.28, "isotope": "17O", "quadrupole_coupling_size_MHz": 6.04, "highest_NQR_line_MHz": 1.79}, "O2": {"Vzz_1e21_V_per_m2": -1.52, "asymmetry": 0.94, "isotope": "17O", "quadrupole_coupling_size_MHz": 0.944, "highest_NQR_line_MHz": 0.252}, "O3": {"Vzz_1e21_V_per_m2": 1.72, "asymmetry": 0.9, "isotope": "17O", "quadrupole_coupling_size_MHz": 1.07, "highest_NQR_line_MHz": 0.287}, "O4": {"Vzz_1e21_V_per_m2": 1.38, "asymmetry": 0.61, "isotope": "17O", "quadrupole_coupling_size_MHz": 0.855, "highest_NQR_line_MHz": 0.241}, "O5": {"Vzz_1e21_V_per_m2": 1.36, "asymmetry": 0.89, "isotope": "17O", "quadrupole_coupling_size_MHz": 0.84, "highest_NQR_line_MHz": 0.226}, "O6": {"Vzz_1e21_V_per_m2": 9.87, "asymmetry": 0.14, "isotope": "17O", "quadrupole_coupling_size_MHz": 6.11, "highest_NQR_line_MHz": 1.83}, "O7": {"Vzz_1e21_V_per_m2": 8.46, "asymmetry": 0.58, "isotope": "17O", "quadrupole_coupling_size_MHz": 5.24, "highest_NQR_line_MHz": 1.48}, "O8": {"Vzz_1e21_V_per_m2": 6.42, "asymmetry": 0.05, "isotope": "17O", "quadrupole_coupling_size_MHz": 3.97, "highest_NQR_line_MHz": 1.19}, "O9": {"Vzz_1e21_V_per_m2": 6.54, "asymmetry": 0.09, "isotope": "17O", "quadrupole_coupling_size_MHz": 4.05, "highest_NQR_line_MHz": 1.21}, "O10": {"Vzz_1e21_V_per_m2": 8.11, "asymmetry": 0.38, "isotope": "17O", "quadrupole_coupling_size_MHz": 5.02, "highest_NQR_line_MHz": 1.47}}}, "ground_state": {"method": "r²SCAN", "program": "our DFT code", "energy_above_hull_meV_per_atom": 2, "magnetic_order_without_4f_moments": "antiferromagnetic"}, "notes_on_the_results": {"notes": ["In 10²¹ V/m², Vzz comes out as +17.7 (asymmetry 0.76) at Sm1, −18.7 (asymmetry 0.93) at Sm2, −18.6 (asymmetry 0.82) at Sm3, −22.0 (asymmetry 0.66) at Sm4 and +27.1 (asymmetry 0.62) at Sm5. That isn't given as a value, since the 4f electrons are frozen as a round shell, which leaves out their own gradient.", "By Löwdin's projections in our DFT code, Ir's d orbitals hold 6.75 electrons, and dxy + dx²−y² − (dxz + dyz)/2 − dz² is +0.46, with z along the axis of Vzz. These counts move charge from anions to cations, so they compare only between sites with like neighbours, and to about 0.03 electron. A positive imbalance makes Vzz more positive, but uneven p orbitals, which aren't counted, often outweigh it.", "The gradient at Ir is less sure than the known error says.", "Where the asymmetry is near 1, Vzz's sign and axis say little.", "The remaining notes are on the crystal's structure and ground state.", "The crystal's relaxation began in space group Cmcm with 22 atoms in the primitive cell, and didn't keep that symmetry.", "The pattern of the opposed spins is in doubt, since the order that was lowest in rougher runs seems to lack a change of structure by which the ground state gained.", "The ground state's band edges weren't searched for again with spin–orbit coupling, so its gap with that may be too wide.", "Without a U, the gap in r²SCAN of a compound with moments on an open d shell can be several times too narrow.", "By the formula's charges, its Ir has four 5d electrons, and in an octahedron spin–orbit coupling usually leaves such an ion with no moment (J = 0). So the real crystal may well have no moments on Ir, and no order of them. In our tests K₂OsBr₆ and Ba₂YIrO₆ kept their moments even with the coupling, though both are really non-magnetic (Warzanowski et al., doi:10.1103/PhysRevB.108.125120, 2023; and Hammerath et al., arXiv:1707.06027, 2017)."]}, "run_times": {"this_property": ["Our DFT code, r²SCAN single point with electric field gradients (44 atoms, 192 k-points, spin-polarised): 5.2 min on 16 vCPUs (AMD EPYC).", "Our DFT code, r²SCAN single point (44 atoms, 192 k-points, spin-polarised): 15 min on 16 vCPUs (AMD EPYC).", "Together these used 5.3 vCPU-hours."]}}